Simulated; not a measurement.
{"formula": "Bi2Te3", "space_group": "R-3m", "property": "a dopant's or impurity's charge states, levels and formation energy", "of": {"defect": "Zr on Bi's site"}, "series": ["Guests on Bi's site in Bi2Te3 (R-3m)", "Zr on Bi's site in different crystals"], "results": {"r²SCAN+rVV10": {"method": {"name": "r²SCAN+rVV10 supercell at one k-point, searched from several starting structures in PBEsol, corrected for its size, and set against HSE06's band edges, with the energies of the states that are stable or nearly so from a larger supercell of 95 atoms at four k-points", "program": "VASP 6.6.1 for the supercells and the alignment of the band edges, and our DFT code for the host's permittivities, gap in HSE06 and competing phases, with our own scripts for the search, the relaxations and the size correction", "known_error": "As it's run here, against 33 measured levels of 4d and 5d metals on a site (21 in Si or Ge), this method was 0.18 eV off on average, or 14% of the gap (35% at worst), and mostly too high, where guessing mid-gap is 26% off. Any that it didn't find in the gap (5) count as at its edge. That passed our mark. As it's run here, 16 levels of single donors were 0.12 eV from measured ones on average, or 39% of their mean depth. It gave no value for 4 more, which may be the harder ones. For impurities of all sorts it missed our pass mark in Ge, since it lacked over a fifth of the levels and it often mistook the change from one guest to another: 29 levels were 24% of the gap off on average, and mostly too high. The tests of the method as it's run here weren't blind: the calculation, and our rules for which values count, were refined after results on those cases had been seen, though nothing was fitted to them. With earlier builds and no larger supercell, a blind test missed our pass mark on 20 donors, whose depths were 0.15 eV from measured ones on average (75% of the mean depth). Formation energies were checked only for 8 interstitial 3d metals in Si, and were 0.43 eV (16%) from measured ones on average, and mostly too low.", "formation_energies": "They are VASP's, all lowered by 0.02 eV, which is our DFT code's difference from it on single points at a charge of +1, each with its own elements. That is because VASP's PAW files here are lighter."}, "values": {"host_band_gap_in_HSE06_eV": 0.84, "stable_charges": [1, 0], "further_charges_may_be_stable": true, "transition_levels": [{"charges": "+1/0", "rests_on": "a hydrogen-like model with r²SCAN's band mass", "above_valence_band_eV": 0.84, "below_conduction_band_eV": 0.0, "kind": "shallow donor"}], "formation_energy_with_fermi_level_at_valence_band_top_eV": {"+1": -0.1, "0": 0.74}, "formation_energy_with_fermi_level_in_mid_gap_eV": 0.32, "growth_for_these_energies": {"favours_the_defect": "most", "chemical_potentials_from_elements_at_0_K_eV": {"Zr": -2.29, "Bi": 0.0}, "in_equilibrium_with": ["solid Bi₈Te₇ from the Materials Project", "solid ZrTe₂ from the Materials Project"]}}, "bader_charges": {"method": "Bader's partition of r²SCAN+rVV10's density in our DFT code, on VASP's structures and spins, in units of e. They are usually much smaller than formal charges.", "by_the_cell's_charge": {"+1": {"guest": 1.83, "atom_that_it_replaces": 0.74, "nearest_neighbours": [{"element": "Te", "count": 6, "mean_charge": -0.68, "in_the_perfect_crystal": -0.54}]}}}, "second_code": {"method": "Our DFT code repeated the stable states in r²SCAN+rVV10 as single points on VASP's structures and spins, with its own PAW files and its own energies of the elements. It then searched each for a lower electronic state, with the spin free and the atoms held. The structures, the band edges, any change in a larger supercell and any hydrogen-like estimate are taken from the first calculation, so those aren't checked.", "formation_energy_from_the_elements_in_mid_gap": {"VASP_eV": -1.95, "dft_eV": -1.97, "difference_as_percent": -1.2}, "search_by_charge": {"+1": "It found no state more than 0.05 eV lower."}}}, "HSE06": {"method": {"name": "HSE06 supercell at one k-point, with the atoms relaxed from where r²SCAN+rVV10 left them after a search in PBEsol, and corrected for its size, with r²SCAN+rVV10's changes of energy in a larger supercell of 95 atoms at four k-points", "program": "Our DFT code, after the semilocal runs in VASP 6.6.1, with our own scripts for the search, the relaxations and the size correction", "known_error": "As it's run here, against 33 measured levels of 4d and 5d metals on a site (21 in Si or Ge), this method was 0.12 eV off on average, or 10% of the gap (32% at worst), and mostly too high, where guessing mid-gap is 26% off. Any that it didn't find in the gap (6) count as at its edge. That passed our mark. As it's run here, 19 levels of single donors were 0.10 eV from measured ones on average, or 32% of their mean depth. It gave no value for 1 more, which may be the harder ones. For impurities of all sorts it missed our pass mark in Ge, since it lacked over a fifth of the levels and it often mistook the change from one guest to another: 30 levels were 24% of the gap off on average, and mostly too high. The tests of the method as it's run here weren't blind: the calculation, and our rules for which values count, were refined after results on those cases had been seen, though nothing was fitted to them. With an earlier build of VASP, no larger supercell and the atoms held, a blind test missed our pass mark on 20 donors, whose depths were 0.13 eV from measured ones on average (59% of the mean depth)."}, "values": {"host_band_gap_eV": 0.86, "stable_charges": [1, 0], "further_charges_may_be_stable": true, "transition_levels": [{"charges": "+1/0", "rests_on": "a hydrogen-like model with r²SCAN's band mass", "above_valence_band_eV": 0.86, "below_conduction_band_eV": 0.0, "kind": "shallow donor"}]}}, "DD-RSH-CAM": {"method": {"name": "DD-RSH-CAM supercell at one k-point, with the atoms relaxed from where r²SCAN+rVV10 left them after a search in PBEsol, and corrected for its size, with r²SCAN+rVV10's changes of energy in a larger supercell of 95 atoms at four k-points", "program": "Our DFT code, after the semilocal runs in VASP 6.6.1, with our own scripts for the search, the relaxations and the size correction", "known_error": "As it's run here, against 31 measured levels of 4d and 5d metals on a site (21 in Si or Ge), this method was 0.17 eV off on average, or 13% of the gap (32% at worst), and mostly too high, where guessing mid-gap is 25% off. Any that it didn't find in the gap (6) count as at its edge. That passed our mark. It gave no value for 2 more. As it's run here, 20 levels of single donors were 0.15 eV from measured ones on average, or 50% of their mean depth, and mostly too deep. For impurities of all sorts it missed our pass mark in Ge, since it lacked over a fifth of the levels and it often mistook the change from one guest to another: 30 levels were 23% of the gap off on average, and mostly too high. The tests of the method as it's run here weren't blind: the calculation, and our rules for which values count, were refined after results on those cases had been seen, though nothing was fitted to them. With an earlier build of VASP, no larger supercell and the atoms held, a blind test missed our pass mark on 17 donors, whose depths were 0.19 eV from measured ones on average (79% of the mean depth)."}, "values": {"host_band_gap_eV": 0.7, "stable_charges": [1, 0], "further_charges_may_be_stable": true, "transition_levels": [{"charges": "+1/0", "rests_on": "a hydrogen-like model with r²SCAN's band mass", "above_valence_band_eV": 0.7, "below_conduction_band_eV": 0.0, "kind": "shallow donor"}]}}}, "agreement": "The functionals r²SCAN+rVV10, HSE06 and DD-RSH-CAM agree that this defect can turn positive (a donor level), and that it is stable at a charge of +1 and 0. A level counts here however deep it is, and needn't dope the crystal. Further charges may be stable in each. The one level that can be compared is (+1/0): r²SCAN+rVV10, HSE06 and DD-RSH-CAM make it shallow by the same hydrogen-like model, and differ by under 1% of the gap. These results aren't independent: the hybrids start from r²SCAN+rVV10's structures and spins, or from each other's, and try no other charge, and r²SCAN+rVV10 takes HSE06's band edges.", "formation_energy_from_the_elements_in_mid_gap": {"about": "The guest comes from its element at 0 K, and any atom that it replaces returns to its own, so no compound limits their chemical potentials. The Fermi level is in the middle of HSE06's gap, and each method has its own lowest charge there. The elements have r²SCAN's structures and magnetic orders in each method, but for weak moments and moves worth under 0.05 eV, and any change that r²SCAN found in a larger supercell is added in each. Unless it's noted otherwise, the r²SCAN and rev-vdW-DF2 values are VASP's, shifted by our DFT code's difference from it on single points in r²SCAN. The HSE06 value comes from the same code and supercells as its levels, with no dispersion forces. The rev-vdW-DF2 value comes from single points in VASP on r²SCAN's structures and spins, at each charge within 0.5 eV of the lowest in r²SCAN. HSE06's and rev-vdW-DF2's formation energies haven't been checked against measurements. HSE06's value rests on elemental Zr, and a hybrid is poorly suited to a metal with partly filled d bands.", "r²SCAN+rVV10": {"program": "VASP, shifted towards our DFT code", "charge": 1, "energy_eV": -1.97}, "HSE06": {"program": "our DFT code", "charge": 1, "energy_eV": -2.1, "by_charge_with_fermi_level_at_valence_band_top_eV": {"+1": -2.53}}, "rev-vdW-DF2": {"program": "VASP, shifted towards our DFT code", "charge": 1, "energy_eV": -1.5}, "agreement": {"on_the_sign": "they agree", "spread_eV": 0.6, "spread_as_percent_of_the_mean_size": 32}}, "explaining_quantities": {"about": "These are for the first supercell, and the charges that came out stable, except those whose energy is only an estimate. Each functional relaxes from the last one's structure, and stops once it's predicted to gain under 8 meV more (16 in r²SCAN, after its first step), so distances may be a few hundredths of an Å off its own minimum, or still the last one's. One k-point can split bonds that should be equal, by as much as 6% for a soft centre in a narrow gap, and so a splitting of that size doesn't show a real distortion. A guest's move off its site may be false too. Orbitals are Kohn–Sham ones at the supercell's one k-point, which misses the band edges, and count from that functional's own valence-band top with no correction for the cell's charge, so they aren't transition levels. The nearest atoms needn't all be bonded.", "host_band_edges_on_r²SCAN+rVV10's_structure_with_the_mean_potentials_aligned": {"r²SCAN+rVV10": {"valence_band_top_eV": 0.0, "conduction_band_bottom_eV": 0.66}, "HSE06": {"valence_band_top_eV": -0.18, "conduction_band_bottom_eV": 0.66}}, "host_static_permittivity_in_r²SCAN_principal_values": [23.5, 102.9, 102.9], "r²SCAN+rVV10": {"moments_and_shares": "within VASP's atomic spheres", "nearest_atoms_of_the_replaced_atom_Å": {"Te": [3.05, 3.08, 3.11, 3.25, 3.27, 3.28]}, "by_charge": {"+1": {"nearest_atoms_Å": {"Te": [2.93, 2.94, 2.96, 2.98, 3.0, 3.02]}, "guest_off_its_site_Å": 0.19, "largest_move_of_a_host_atom_Å": 0.3, "the_cell's_moment_μB": 0, "highest_filled_orbital": {"eV": -0.32, "percent_on_the_guest": 2}, "lowest_empty_orbital": {"eV": 0.98, "percent_on_the_guest": 44}}}}, "HSE06": {"moments_and_shares": "Hirshfeld's and Voronoi's, in our DFT code", "nearest_atoms_of_the_replaced_atom_Å": {"Te": [3.05, 3.07, 3.09, 3.25, 3.27, 3.27]}, "by_charge": {"+1": {"nearest_atoms_Å": {"Te": [2.9, 2.91, 2.94, 2.95, 2.96, 2.98]}, "guest_off_its_site_Å": 0.23, "largest_move_of_a_host_atom_Å": 0.34, "the_cell's_moment_μB": 0, "highest_filled_orbital": {"eV": -0.31, "percent_on_the_guest": 2}, "lowest_empty_orbital": {"eV": 1.31, "percent_on_the_guest": 22}}}}, "DD-RSH-CAM": {"moments_and_shares": "Hirshfeld's and Voronoi's, in our DFT code", "nearest_atoms_of_the_replaced_atom_Å": {"Te": [3.05, 3.08, 3.11, 3.25, 3.27, 3.28]}, "by_charge": {"+1": {"nearest_atoms_Å": {"Te": [2.9, 2.9, 2.94, 2.95, 2.96, 2.98]}, "guest_off_its_site_Å": 0.23, "largest_move_of_a_host_atom_Å": 0.36, "the_cell's_moment_μB": 0, "highest_filled_orbital": {"eV": -0.34, "percent_on_the_guest": 2}, "lowest_empty_orbital": {"eV": 1.11, "percent_on_the_guest": 25}}}}}, "structure": {"host": {"relaxed_in": "r²SCAN+rVV10", "relaxed_by": "our DFT code", "cell": {"a": 4.395, "c": 31.38}, "sites": [["Bi", "6c", 0, 0, 0.3984], ["Te", "3a", 0, 0, 0], ["Te", "6c", 0, 0, 0.2137]], "starting_structure": "a measured one from the Crystallography Open Database"}, "defect_in_r²SCAN+rVV10": {"supercell_vectors_Å": [[-10.987, 3.806, 0.0], [-2.197, 6.344, -10.46], [-2.197, -8.881, -10.46]], "the_16_nearest_atoms_from_the_guest_by_charge_Å": {"+1": [["Te", -2.06, -1.21, 1.71], ["Te", 2.02, -1.21, 1.75], ["Te", -0.02, 2.33, 1.83], ["Te", 2.08, 1.25, -1.74], ["Te", -2.07, 1.19, -1.81], ["Te", -0.01, -2.4, -1.82], ["Bi", 4.38, 0.01, 0.2], ["Bi", -2.2, 3.79, 0.21], ["Bi", 2.19, 3.8, 0.24], ["Bi", -4.39, 0.02, 0.15], ["Bi", 2.18, -3.83, 0.14], ["Bi", -2.19, -3.84, 0.15], ["Bi", 0.0, 2.58, -3.94], ["Bi", 2.2, -1.27, -3.97], ["Bi", -2.19, -1.26, -3.99], ["Te", 0.0, 5.07, -1.85]]}}}, "notes": {"on all the methods": ["Charges from +1 to −3 were calculated, in a supercell of 50 atoms whose images lie 11.6 Å apart. There, at one mean-value k-point, away from Γ, VASP relaxed 39 defect structures with PBEsol, and then, with r²SCAN+rVV10, the best at each charge that the defect held. A relaxation stops, often at its first step in the second functional, once it is predicted to gain under 4 meV more in the first or 8 meV in the second (16 after its first step), and that gain is counted. One that runs out of steps may have up to 50 meV left. The size correction (after Kumagai and Oba) uses a static permittivity of 23 to 103 by axis. Of the structures in PBEsol, 8 began from random distortions, at charges of +1 and 0. Where PBEsol left other forms near the best there, the lowest few were relaxed in r²SCAN+rVV10 too. That stage found no clearly lower state that is counted.", "Only the nearest neighbours are listed, so longer bonds may be left out.", "Every value leaves out spin–orbit coupling, which in r²SCAN+rVV10 narrows the host's gap by 0.60 eV (88%).", "The host was relaxed with its symmetry kept. On a coarser k-mesh that both codes took, VASP's gap with the supercell's PAW files differs from our DFT code's in HSE06 by −0.060 eV (−7.1%), and in DD-RSH-CAM by −0.023 eV (−3.4%). The conduction-band bottom is set by our DFT code's gap, so depths below it from VASP's cells would change by as much against VASP's own.", "DD-RSH-CAM's share of exact exchange comes from the electronic permittivity in r²SCAN, and wasn't made self-consistent. Fitted to the screening in the random-phase approximation on r²SCAN's bands, its inverse range is 1.16 Å⁻¹.", "Spin–orbit coupling closes the host's gap in r²SCAN, or nearly does, and may invert its bands, so that gap's change may understate how far the edges move.", "The search can still miss a lower structure. In 91 settled defects of a random sample, twelve further random starting structures at each charge that they held lowered the least energy at some Fermi level by over 0.1 eV in 11, in r²SCAN's first supercell. The median of those falls was 0.4 eV (17% of the gap), and the largest 1.9 eV. Counting unstable charges too, 27 of 424 states fell by over 0.1 eV. This record's values include no such further random structures.", "To scale any error here, 0.1 eV is 12% of this crystal's gap in HSE06. The tests and other runs of ours that the methods' notes cite mostly used earlier builds of the programs."], "on r²SCAN+rVV10": ["Aligned by the mean electrostatic potential, HSE06's valence-band top lies 0.18 eV below r²SCAN+rVV10's, and its conduction-band bottom level with r²SCAN+rVV10's, whose gap is 0.66 eV with the supercell's settings. Unless it is said below, a deep level stays put while those edges move, so its depth changes by that edge's shift.", "With r²SCAN+rVV10, VASP also relaxed the states that are stable or nearly so in a larger supercell, of 95 atoms whose images lie 15.2 Å apart, and corrected them likewise. That changed their energies by −0.34 eV at +1 and −0.30 eV at 0. In that cell they and the perfect crystal were last relaxed with four k-points in place of one, which by itself changed their energies by up to 0.26 eV. The results include those changes, while the structures are the first cell's. Any other charge takes the change of the nearest one that was repeated. Counting from the valence-band top, the first cell alone gave (+1/0) shallow, under 0.01 eV from the conduction-band bottom by a hydrogen-like model. A still larger cell might move the formation energy by up to as much again, either way.", "The level (+1/0) is shallow: no deeper state of its electron was found by a search that began in PBEsol, and a hydrogen-like model with a calculated band mass of 0.18 free-electron masses binds it by under 0.01 eV.", "At a charge of +1, it has 6 Te at 2.93 to 3.02 Å, where Bi had 6 Te at 3.06 to 3.26 Å.", "Where Zr has a partly filled d or f shell, its levels are less sure, since r²SCAN misplaces such a shell. At a charge of −1 the extra electrons spread widely from each of the search's usual starting structures that settled in PBEsol, whose conduction band lies too low. A DX centre isn't ruled out.", "With the Fermi level at the valence-band top, the formation energy is 2.17 eV at a charge of −1. By these runs that charge is never stable, and in a larger cell the defect may not keep it.", "With the Fermi level less than 0.10 eV above the valence-band top its energy is below zero, so it would form until it had pushed the Fermi level back.", "The chemical potentials rest on energies at 0 K in r²SCAN+rVV10, by our DFT code, of the elements, the host and any competing phases, each relaxed within its symmetry and searched for lower magnetic states in small cells. Those phases were picked from lists of known and predicted crystals by earlier calculations and learned potentials' estimates, so one may have been missed. Unmeasured cells that seem to be only the host with a little of the guest weren't counted.", "The potentials depend on a compound of which our lists have no measured structure. If it isn't really so stable, the defect would usually cost less."], "on HSE06": ["Our DFT code then relaxed the perfect cell and three of the defect's structures in HSE06, on the same lattice but without dispersion forces. The perfect cell's atoms moved by up to 0.03 Å, which gained 0.03 eV, and the defect's structures were given the same moves beforehand. The valence-band top and the gap of 0.86 eV are HSE06's by our DFT code for the crystal's own cell, whose atoms were relaxed likewise, but on a k-mesh and with its symmetry kept. That widened the gap by 0.02 eV.", "At each structure's end our DFT code searched for a lower electronic state, with the net spin free. The atoms were held in that search, so it can miss a state that is lower only once they have moved. For the states that count it found none more than 0.03 eV lower.", "With r²SCAN+rVV10, VASP also relaxed the states that are stable or nearly so in a larger supercell, of 95 atoms whose images lie 15.2 Å apart, and corrected them likewise. That changed their energies by −0.34 eV at +1 and −0.30 eV at 0. In that cell they and the perfect crystal were last relaxed with four k-points in place of one, which by itself changed their energies by up to 0.26 eV. HSE06 wasn't run in that cell, and its energies at those charges are given the same changes. Any other charge takes the change of the nearest one that was repeated.", "As the Fermi level rises through the gap, the defect's charge goes from +1 to 0. (+1/0) is shallow: no deeper state of its electron was found, and a hydrogen-like model with a calculated band mass of 0.18 free-electron masses binds it by under 0.01 eV. No negative state was found to be stable in the gap (though the crossing (+1/−1) lies only 0.31 eV inside the conduction band).", "Counting from the valence-band top, the study from r²SCAN+rVV10's energies, in HSE06's gap of 0.84 eV on r²SCAN's structure, has (+1/0) shallow, under 0.01 eV from the conduction-band bottom by a hydrogen-like model.", "At a charge of +1, it has 6 Te at 2.90 to 2.98 Å, where Bi had 6 Te at 3.05 to 3.25 Å.", "The defect's own relaxation in HSE06 gained 0.01 eV at +1, 0.02 eV at 0 and 0.02 eV at −1.", "Where Zr has a partly filled d or f shell, its levels are less sure, since its starting structures and spins come from semilocal functionals, and a hybrid too can misplace such a shell. At a charge of −1 the extra electrons spread widely from each of the search's usual starting structures that settled in PBEsol, whose conduction band lies too low. A DX centre isn't ruled out.", "A shallow level's depth isn't the hybrid's own, since the model takes the mass and permittivity that the study in r²SCAN used."], "on DD-RSH-CAM": ["Our DFT code then relaxed the perfect cell and three of the defect's structures in DD-RSH-CAM, on the same lattice but without dispersion forces. The perfect cell's atoms hardly moved. The valence-band top and the gap of 0.70 eV are DD-RSH-CAM's by our DFT code for the crystal's own cell, whose atoms were relaxed likewise, but on a k-mesh and with its symmetry kept. That hardly changed the gap. DD-RSH-CAM's share of exact exchange falls from 100% at short range to 4% at long range, which is the inverse of the crystal's electronic permittivity, and is half way between at 0.4 Å.", "At each structure's end our DFT code searched for a lower electronic state, with the net spin free. The atoms were held in that search, so it can miss a state that is lower only once they have moved. For the states that count it found none more than 0.03 eV lower.", "With r²SCAN+rVV10, VASP also relaxed the states that are stable or nearly so in a larger supercell, of 95 atoms whose images lie 15.2 Å apart, and corrected them likewise. That changed their energies by −0.34 eV at +1 and −0.30 eV at 0. In that cell they and the perfect crystal were last relaxed with four k-points in place of one, which by itself changed their energies by up to 0.26 eV. DD-RSH-CAM wasn't run in that cell, and its energies at those charges are given the same changes. Any other charge takes the change of the nearest one that was repeated.", "As the Fermi level rises through the gap, the defect's charge goes from +1 to 0. (+1/0) is shallow: no deeper state of its electron was found, and a hydrogen-like model with a calculated band mass of 0.18 free-electron masses binds it by under 0.01 eV. No negative state was found to be stable in the gap (though the crossing (+1/−1) lies only 0.32 eV inside the conduction band).", "Counting from the valence-band top, the study from r²SCAN+rVV10's energies, in HSE06's gap of 0.8 eV, has (+1/0) shallow, under 0.01 eV from the conduction-band bottom by a hydrogen-like model.", "At a charge of +1, it has 6 Te at 2.90 to 2.98 Å, where Bi had 6 Te at 3.06 to 3.26 Å.", "The defect's own relaxation in DD-RSH-CAM gained 0.02 eV at +1, 0.02 eV at 0 and 0.02 eV at −1.", "Where Zr has a partly filled d or f shell, its levels are less sure, since its starting structures and spins come from semilocal functionals, and a hybrid too can misplace such a shell. At a charge of −1 the extra electrons spread widely from each of the search's usual starting structures that settled in PBEsol, whose conduction band lies too low. A DX centre isn't ruled out.", "A shallow level's depth isn't the hybrid's own, since the model takes the mass and permittivity that the study in r²SCAN used."]}, "run_times": ["HSE06 single point, with a search for lower states, in our DFT code (50 atoms): 195 s on 8 vCPUs (AMD EPYC).", "HSE06 relaxation, with a search for lower states, in our DFT code (50 atoms): 16 s on one H200.", "HSE06 band edges of the host in our DFT code, 2 runs (5 atoms): 8 to 13 s each on 16 vCPUs (AMD EPYC, Intel Xeon).", "HSE06 relaxation of the host's own cell in our DFT code (5 atoms): 56 s on 8 vCPUs (Intel Xeon).", "HSE06 relaxation, with a search for lower states, in our DFT code, 3 runs (50 atoms): 614 to 2,694 s each on 8 vCPUs (AMD EPYC, Intel Xeon).", "DD-RSH-CAM single point, with a search for lower states, in our DFT code (50 atoms): 228 s on 8 vCPUs (AMD EPYC).", "DD-RSH-CAM relaxation, with a search for lower states, in our DFT code, 4 runs (50 atoms): 136 to 2,879 s each on 8 vCPUs (AMD EPYC, Intel Xeon).", "DD-RSH-CAM band edges of the host in our DFT code (5 atoms): 8 s on 16 vCPUs (AMD EPYC).", "DD-RSH-CAM relaxation of the host's own cell in our DFT code (5 atoms): 15 s on 8 vCPUs (AMD EPYC).", "HSE06 single point of a reference in our DFT code, 2 runs (2 atoms): 16 to 18 s each on 8 vCPUs (AMD EPYC).", "r²SCAN+rVV10 single point, with a search for lower states, in our DFT code, 2 runs (50 atoms): 40 to 155 s each on 8 vCPUs (AMD EPYC, Intel Xeon).", "r²SCAN+rVV10 single point of a reference in our DFT code, 2 runs (2 atoms): 6 to 17 s each on 8 vCPUs (Intel Xeon)."]}